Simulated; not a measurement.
{"formula": "ZrZn11Al", "space_group": "C2/m", "property": "Bader charges", "method": {"name": "r²SCAN, with Bader's analysis of the density", "program": "our DFT code", "known_error": "In our tests on over 100 crystals, our DFT code's and VASP's mean charges of an element differed by 0.01 e in the median, and by about 0.3 e at most, in perchlorates, where our DFT code's match a calculation with all the electrons."}, "notes": ["Sites are numbered by element in the order of the structure's list, and are given only where an element's atoms differ by 0.05 e or more.", "A Bader charge is not an oxidation state: in a salt it's usually smaller, and in an alloy it also counts how the atoms share the space.", "Our own script averages the atoms' charges, and gives any maximum of the density on a bond between two like atoms of a non-metal or metalloid to those atoms.", "Electrons between the atoms, as in an electride, count as an atom's unless the density has a maximum there."], "structure": {"cell": {"a": 5.204, "b": 12.156, "c": 6.573, "beta": 112.9}, "sites": [["Zr", "2a", 0, 0, 0], ["Zn", "2d", 0, 0.5, 0.5], ["Zn", "4e", 0.25, 0.25, 0], ["Zn", "8j", 0.1029, 0.3928, 0.2119], ["Zn", "8j", 0.1767, 0.1768, 0.3513], ["Al", "2c", 0, 0, 0.5]], "relaxed_in": "r²SCAN", "starting_structure": "a calculated one from the Alexandria database"}, "values": {"mean_charges_e": {"Zr": 1.41, "Zn": -0.23, "Al": 1.11}, "charges_of_unlike_sites_e": {"Zn1": -0.35, "Zn2": -0.11, "Zn3": -0.31, "Zn4": -0.17}, "mean_basin_volumes_Å3": {"Zr": 16.8, "Zn": 15.0, "Al": 10.0}}, "ground_state": {"method": "r²SCAN", "program": "our DFT code", "energy_above_hull_meV_per_atom": 20, "magnetic_order": "none"}, "run_times": {"this_property": ["Our DFT code, r²SCAN single point with Bader charges (13 atoms, 450 k-points): 20 s on 16 vCPUs (AMD EPYC)."]}}